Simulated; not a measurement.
{"formula": "RbMgCd3Sb3", "space_group": "Pmm2", "property": "electric field gradients and quadrupole couplings", "method": {"name": "r²SCAN+rVV10", "program": "dft", "known_error": "In our tests on 74 crystals, 83 quadrupole couplings of various elements lay typically 10% from the measured ones, and within 25% four times in five, though small ones can be far off."}, "notes": ["The gradients are for atoms at rest. Vzz is the tensor's principal value of largest size. A coupling is the size of eQVzz/h, for the isotope's tabulated quadrupole moment Q (Stone, IAEA, INDC(NDS)-0833, 2021). A site's number counts its element's sites in the structure's order.", "Spin–orbit coupling is left out, which can move the gradients at and beside Sb. In our tests it moved some heavy elements' by next to nothing, and Bi's in Bi₂Se₃ by over half.", "The remaining notes are on the crystal's structure and ground state.", "The ground state's two gaps alone don't show whether spin–orbit coupling has inverted the bands.", "With spin–orbit coupling a gap in r²SCAN+rVV10 is usually too narrow, unless the bands are inverted, so it needn't be nearer the real one than the gap without."], "caution": "Some of these results are doubtful; see the notes after them.", "values": {"sites": {"Rb": {"Vzz_1e21_V_per_m2": -0.38, "asymmetry": 0.43, "isotope": "87Rb", "quadrupole_coupling_size_MHz": 1.24, "highest_NQR_line_MHz": 0.637}, "Mg": {"Vzz_1e21_V_per_m2": -1.08, "asymmetry": 0.68, "isotope": "25Mg", "quadrupole_coupling_size_MHz": 5.19, "highest_NQR_line_MHz": 1.45}, "Cd1": {"Vzz_1e21_V_per_m2": -9.35, "asymmetry": 0.29}, "Cd2": {"Vzz_1e21_V_per_m2": -8.04, "asymmetry": 0.72}, "Cd3": {"Vzz_1e21_V_per_m2": -6.96, "asymmetry": 0.92}, "Sb1": {"Vzz_1e21_V_per_m2": -6.59, "asymmetry": 0.02, "Vzz_axis": "along a", "isotope": "121Sb", "quadrupole_coupling_size_MHz": 86.5, "highest_NQR_line_MHz": 25.9}, "Sb2": {"Vzz_1e21_V_per_m2": -12.6, "asymmetry": 0.69, "Vzz_axis": "along b", "isotope": "121Sb", "quadrupole_coupling_size_MHz": 165, "highest_NQR_line_MHz": 46.0}, "Sb3": {"Vzz_1e21_V_per_m2": 1.57, "asymmetry": 0.05, "Vzz_axis": "along c", "isotope": "121Sb", "quadrupole_coupling_size_MHz": 20.7, "highest_NQR_line_MHz": 6.2}}}, "structure": {"cell": {"a": 4.67, "b": 4.684, "c": 11.249}, "sites": [["Rb", "1a", 0, 0, 0], ["Mg", "1c", 0.5, 0, 0.3329], ["Cd", "1b", 0, 0.5, 0.3318], ["Cd", "1b", 0, 0.5, 0.6656], ["Cd", "1c", 0.5, 0, 0.6641], ["Sb", "1a", 0, 0, 0.4951], ["Sb", "1d", 0.5, 0.5, 0.1881], ["Sb", "1d", 0.5, 0.5, 0.8125]], "relaxed_in": "r²SCAN+rVV10", "starting_structure": "a calculated one from the Open Quantum Materials Database"}, "ground_state": {"method": "r²SCAN+rVV10", "program": "dft", "energy_above_hull_meV_per_atom": 5, "magnetic_order": "none"}, "notes_on_the_results": {"notes": ["By Löwdin's projections, Sb1's p orbital along the axis of Vzz holds 1.63 electrons, and the two across it 1.58 each on average; Sb2's p orbital along the axis of Vzz holds 1.61 electrons, and the two across it 1.50 each on average; Sb3's p orbital along the axis of Vzz holds 1.48 electrons, and the two across it 1.48 each on average. These counts move charge from anions to cations, so they compare only between sites with like neighbours, and to about 0.03 electron. In our tests an imbalance of under 0.2 electron followed the gradient poorly.", "Where the asymmetry is near 1, Vzz's sign and axis say little.", "The remaining notes are on the crystal's structure and ground state.", "In r²SCAN+rVV10, a gap as narrow as this crystal's is often half the real one, or less."]}, "run_times": {"this_property": ["r²SCAN+rVV10 single point with electric field gradients (8 atoms, 168 k-points): 19 s on 4 vCPUs (AMD EPYC).", "r²SCAN+rVV10 single point (8 atoms, 168 k-points): 24 s on 4 vCPUs (AMD EPYC).", "Together these used 2.9 vCPU-minutes."]}}